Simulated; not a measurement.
{"formula": "Y2TiAlN", "space_group": "P4/mmm", "property": "electric field gradients and quadrupole couplings", "method": {"name": "r²SCAN", "program": "dft", "known_error": "In our tests on 74 crystals, none a known magnet or with a U, 83 quadrupole couplings lay typically 10% from the measured ones, but small ones can be far off, and in four salts with nearly degenerate d orbitals Fe's Mössbauer splittings were mostly 1.6 to 3 times too large."}, "notes": ["The gradients are for atoms at rest. Vzz is the tensor's principal value of largest size. A coupling is the size of eQVzz/h, for the isotope's tabulated quadrupole moment Q (Stone, IAEA, INDC(NDS)-0833, 2021).", "The gradients are those of the magnetic state, whose order, uneven filling of the orbitals or slight distortion can give a site a gradient or an asymmetry that the structure's symmetry forbids. Where it makes a site's atoms differ, the largest is given. An NQR line leaves out the hyperfine field of that order, which would split it.", "The remaining notes are on the crystal's structure and ground state.", "r²SCAN can give a metal moments that are too large, or that the real one lacks, and can choose the wrong order."], "caution": "Some of these results are doubtful; see the notes after them.", "values": {"sites": {"Y": {"Vzz_1e21_V_per_m2": -9.5, "asymmetry": 0.39}, "Ti": {"Vzz_1e21_V_per_m2": -11.9, "asymmetry": 0.0, "isotope": "49Ti", "quadrupole_coupling_size_MHz": 71.0, "highest_NQR_line_MHz": 15.2}, "Al": {"Vzz_1e21_V_per_m2": -0.71, "asymmetry": 0.0, "Vzz_axis": "along c", "isotope": "27Al", "quadrupole_coupling_size_MHz": 2.53, "highest_NQR_line_MHz": 0.76}, "N": {"Vzz_1e21_V_per_m2": -2.63, "asymmetry": 0.0, "isotope": "14N", "quadrupole_coupling_size_MHz": 1.3, "highest_NQR_line_MHz": 0.974}}}, "structure": {"cell": {"a": 4.874, "c": 4.084}, "sites": [["Y", "2e", 0, 0.5, 0.5], ["Ti", "1a", 0, 0, 0], ["Al", "1c", 0.5, 0.5, 0], ["N", "1b", 0, 0, 0.5]], "relaxed_in": "r²SCAN", "starting_structure": "a calculated one from the Alexandria database"}, "ground_state": {"method": "r²SCAN", "program": "dft", "energy_above_hull_meV_per_atom": 69, "magnetic_order": "ferromagnetic"}, "notes_on_the_results": {"notes": ["By Löwdin's projections, Al's p orbital along the axis of Vzz holds 0.87 electrons, and the two across it 0.89 each on average. These counts move charge from anions to cations, so they compare only between sites with like neighbours, and to about 0.03 electron. In our tests an imbalance of under 0.2 electron followed the gradient poorly.", "At Y, Ti and N, a coarser mesh of k-points may change the gradient by up to a quarter, or by 0.04 × 10²¹ V/m² where it is small."]}, "run_times": {"this_property": ["r²SCAN single point with electric field gradients (5 atoms, 4,056 k-points, spin-polarised): 19 s on 16 vCPUs (AMD EPYC).", "r²SCAN single point with electric field gradients (5 atoms, 1,782 k-points, spin-polarised): 56 s on 4 vCPUs (Intel Xeon).", "r²SCAN single point (5 atoms, 864 k-points, spin-polarised): 41 s on 4 vCPUs (Intel Xeon).", "Together these used 12 vCPU-minutes."]}}